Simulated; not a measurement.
{"defect": "W in place of Al", "place": "2.4 Å from the electrode's outer plane at interface 1", "stack": "amorphous Al₂O₃ between W(110) electrodes with 6.2 more O per nm²", "series": ["W in place of the oxide's cation, in a stack of amorphous Al₂O₃ between W(110) electrodes with 6.2 more O per nm², by its depth", "Impurities in place of the oxide's cation at interface 1, in a stack of amorphous Al₂O₃ between W(110) electrodes with 6.2 more O per nm², by the element", "W in place of the oxide's cation at the interface, for amorphous Al₂O₃ between electrodes, by the electrode"], "model": "The clean cell has 259 atoms and an area of 114 Å², with sides of 10.4 and 11.0 Å. It repeats the electrode and the oxide with no vacuum, so it's a shorted capacitor with two interfaces, whose outer planes of metal are 19.1 Å apart. The electrode is 5 atomic planes of bcc W(110). It has r²SCAN's lattice. The oxide has 7 O atoms beyond its formula for each interface. So thin a glass lies partly in layers along the electrodes. The learned potential PET-MAD melted the oxide and cooled it over 19 ps to its bulk's density, with springs that kept the electrode whole and the layers from mixing. r²SCAN took the lowest of 3 such stacks, tried 14 local disturbances on it (none of the last round lowered it by over 0.06 eV), and relaxed its atoms and period. It is one model, and a real interface has many structures. A barrier comes from a straight line through the oxide's inner potentials, extended towards the metal, though in a glass they can bend. ", "method": "Plane-wave PAW DFT, with waves that fade out about a cutoff of 510 eV and end at 561, a shifted 2×2×1 k-mesh and 0.2 eV of Gaussian smearing, extrapolated to none. The meta-GGA r²SCAN relaxed all the atoms. The screened hybrid HSE06, the meta-GGA LAK and the GGA PBEsol are single points on its structures. Each functional's last run had a search for lower electronic states, and a free spin unless a note says otherwise. A hybrid gives the oxide the widest gap of these, and is the least suited to the metal. The learned potential PET-MAD relaxed 23 starts at this site. r²SCAN relaxed 3 of the resulting forms. Before r²SCAN's lowest form was chosen, another learned potential relaxed 64 distortions of the best so far, and r²SCAN relaxed 3 of the new forms that it gave. The lattice is the clean stack's. Every formation energy includes r²SCAN's step to a 4×4×1 mesh, which is +0.07 eV. The oxide's band edges are its bulk's in the same functional, lined up by the potential at its inner atoms. A glass's lie in the tails of its bands. The cell is neutral, so any charge on the defect comes from the electrodes, whose Fermi level sets it. Every value is for this cell's 8.8 × 10¹³ defects per cm², with no correction to a lone defect. Inside the oxide that density favours smaller charges, lowers a positive defect's levels and raises a negative one's. No value has vibrations or temperature.", "known_errors": "Against 10 measured barriers for electrons, in stacks with stoichiometric interfaces, HSE06 was 1.34 eV off on average (42% of their size), mostly too low. That failed our check, as it did no better between like cases than predicting no change. Against 8 measured barriers for electrons, in stacks with oxidised interfaces, HSE06 was 0.80 eV off on average (25% of their size), mostly too low. That failed our check, as it did no better between like cases than predicting no change. A defect's shift of the barrier had the measured sign in 9 of 9 cases in HSE06, as a median over sites, though 7 of those medians were under 0.1 eV. No formation energy or size of a shift was checked. Where this model's barriers differ from a real gate's, a defect inside the oxide can take another charge there, and its energy differs by about its charge times that. In r²SCAN, doubling the cell's area (at one k-point) lowered the formation energies of charged defects inside the oxide by 0.07 to 0.21 eV in HfO₂ (four cases, averaging 3.5% of their mean size) and by 0.4 to 0.5 eV in SiO₂ (three, 23%). It moved two in amorphous Al₂O₃ by −0.1 and +0.7 eV, the second of which had rebuilt the small cell's glass, and two at an interface by up to 0.06 eV. A harder search, from other random starts, agreed within 0.02 eV in 22 of 23 sampled cases, and lowered one O vacancy in a glass by 1.4 eV (23%). Both used only PET-MAD. Further starts from another learned potential lowered 5 of 50 cases by over 0.1 eV, by a median of 0.4 eV (19%) and up to 4.8, and the method says whether this case had those. No search annealed, so a lower form can still be missed, above all in a glass.", "notes": ["In r²SCAN O86 has left its site, 1.2 Å from the electrode's outer plane at interface 1, for a place 2.0 Å away and 1.6 Å from the electrode's outer plane at interface 1. So the values are of the defect together with that rearrangement.", "The barrier's shift is this form's, and not the defect's in general. In r²SCAN another form is 0.04 eV higher, and at this cell's density shifts it by +0.61 eV instead of +0.82."], "conventions": "A formation energy exchanges atoms with bcc W and fcc Al. A solid element has its r²SCAN structure and no spin, and a hybrid's energy for a metal is a doubtful zero. Edges and peaks count from the Fermi level, and the near atoms' places from the defect, with z rising through the oxide from interface 1 to 2. The barrier runs from the Fermi level to the oxide's conduction edge. The bands' shift fades towards a far electrode because the two are shorted. The barrier's shift follows that of the bands back to the nearer interface, and a positive one raises the electrode's effective work function. A peak is one in the density of Kohn–Sham states on the oxide's atoms near the defect, between −5 and +2.8 eV, and isn't a charge transition level. An orbital of both spins that lay wholly on those atoms would count as two states.", "the_site_in_the_clean_stack_in_r²SCAN": [{"atom": "Al201", "bonds_angstrom": ["O 1.71", "O 1.74", "O 1.74", "O 1.78"], "bader_charge": 2.58}], "formation_energy_eV": {"HSE06": 5.57, "LAK": 5.34, "r²SCAN": 5.42, "PBEsol": 4.99}, "electron_barrier_of_the_clean_interface_eV": {"HSE06": 1.41, "LAK": 1.11, "r²SCAN": 1.11, "PBEsol": 0.68}, "shift_of_that_barrier_eV": {"HSE06": 0.86, "LAK": 0.84, "r²SCAN": 0.82, "PBEsol": 0.75}, "agreement_of_the_functionals": {"formation_energy": "the same sign in all, with a spread of 0.58 eV, or 11% of its mean size", "shift_of_the_barrier": "the same sign in all, with a spread of 0.11 eV, or 13% of its mean size"}, "relaxed_structure": {"r²SCAN": {"bonds_angstrom": {"W260": {"O101": 1.88, "O149": 1.93, "O184": 1.93, "O86": 2.05, "O228": 2.53, "W66": 2.7}}, "new_bonds_between_host_atoms_angstrom": {"W72–O248": 2.21, "W78–O86": 2.14, "O86–Al219": 1.76, "O101–Al165": 1.86, "Al126–O228": 1.87}, "broken_bonds_angstrom": {"W66–O86": 3.6, "W67–O86": 2.96, "W78–O101": 3.32, "W80–O101": 3.36, "Al163–O195": 2.67, "Al165–O228": 3.1, "O184–Al219": 2.82}, "largest_move_of_a_host_atom_angstrom": {"within 5 Å": 2.01, "beyond": 0.29}, "near_atoms_angstrom": {"W260": [0.0, 0.0, 0.0], "O101": [-1.85, -0.2, -0.29], "O149": [0.94, -1.34, 1.01], "O184": [1.02, 1.33, 0.96], "O86": [-0.54, 1.83, -0.76], "O228": [-1.25, 0.06, 2.2], "W66": [1.14, -1.01, -2.23], "W67": [-1.58, -0.44, -2.35], "W77": [0.9, 1.63, -2.34], "O181": [2.71, -1.53, -0.71], "Al96": [0.48, -1.77, 2.75], "Al167": [2.75, 1.64, 0.87], "Al102": [2.89, -1.34, 1.14], "Al93": [-2.36, 1.42, 1.99], "O162": [-0.93, -2.76, 1.85], "O248": [2.65, 2.08, -1.04], "Al219": [-0.13, 3.5, -0.42]}}}, "other_minima_without_the_electronic_search": {"r²SCAN": [{"eV_higher": 0.04, "bonded_to": "five O and one W"}, {"eV_higher": 0.55, "bonded_to": "four O, two W and one Al"}, {"eV_higher": 1.23, "bonded_to": "four O, one Al and one W"}, {"eV_higher": 1.37, "bonded_to": "four O"}, {"eV_higher": 1.55, "bonded_to": "five O and two Al"}]}, "electrons": {"HSE06": {"oxide_edges_nearest_the_defect_in_the_clean_stack_eV": {"valence": -4.03, "conduction": 1.41}, "those_edges_as_the_layer_of_defects_shifts_them_eV": {"valence": -3.71, "conduction": 1.73}, "peaks_that_it_adds_in_that_gap": [{"eV": -3.37, "state": "filled", "states_on_the_near_atoms": 1.6, "mostly_on": ["O228", "W260"]}, {"eV": -1.09, "state": "filled", "states_on_the_near_atoms": 0.4, "mostly_on": ["W260", "O149"]}], "bader_electrons_gained_by_the_electrode": 0.43, "bader_charges": {"W260": 1.99, "O101": -1.32, "O149": -1.47, "O184": -1.47, "O86": -1.43, "O228": -1.64, "W66": 0.39}, "their_changes_from_the_clean_stack": {"O101": -0.03, "O149": 0.24, "O184": 0.28, "O86": 0.01, "O228": 0.07, "W66": -0.19}, "spin_on_the_near_atoms_muB": 0.0, "shift_of_the_oxide's_bands_eV_by_distance_from_that_interface": {"4 Å": 0.36, "7 Å": 0.58, "10 Å": 0.5, "13 Å": 0.33, "15 Å": 0.16}}, "LAK": {"oxide_edges_nearest_the_defect_in_the_clean_stack_eV": {"valence": -3.37, "conduction": 1.11}, "those_edges_as_the_layer_of_defects_shifts_them_eV": {"valence": -3.07, "conduction": 1.41}, "peaks_that_it_adds_in_that_gap": [{"eV": -2.7, "state": "filled", "states_on_the_near_atoms": 1.7, "mostly_on": ["O228", "W260"]}, {"eV": -0.15, "state": "at the Fermi level", "states_on_the_near_atoms": 0.4, "mostly_on": ["W260", "O149"]}], "bader_electrons_gained_by_the_electrode": 0.39, "bader_charges": {"W260": 1.99, "O101": -1.33, "O149": -1.48, "O184": -1.48, "O86": -1.44, "O228": -1.65, "W66": 0.42}, "their_changes_from_the_clean_stack": {"O101": -0.02, "O149": 0.25, "O184": 0.27, "O86": 0.01, "O228": 0.07, "W66": -0.15}, "spin_on_the_near_atoms_muB": 0.0, "shift_of_the_oxide's_bands_eV_by_distance_from_that_interface": {"4 Å": 0.35, "7 Å": 0.56, "10 Å": 0.49, "13 Å": 0.32, "15 Å": 0.15}}, "r²SCAN": {"oxide_edges_nearest_the_defect_in_the_clean_stack_eV": {"valence": -3.26, "conduction": 1.11}, "those_edges_as_the_layer_of_defects_shifts_them_eV": {"valence": -2.96, "conduction": 1.41}, "peaks_that_it_adds_in_that_gap": [{"eV": -2.63, "state": "filled", "states_on_the_near_atoms": 1.7, "mostly_on": ["O228", "W260"]}, {"eV": -0.14, "state": "at the Fermi level", "states_on_the_near_atoms": 0.5, "mostly_on": ["W260", "O149", "O181"]}], "bader_electrons_gained_by_the_electrode": 0.43, "bader_charges": {"W260": 1.95, "O101": -1.3, "O149": -1.46, "O184": -1.46, "O86": -1.41, "O228": -1.63, "W66": 0.39}, "their_changes_from_the_clean_stack": {"O101": -0.04, "O149": 0.26, "O184": 0.29, "O86": 0.01, "O228": 0.08, "W66": -0.18}, "spin_on_the_near_atoms_muB": 0.0, "shift_of_the_oxide's_bands_eV_by_distance_from_that_interface": {"4 Å": 0.34, "7 Å": 0.55, "10 Å": 0.47, "13 Å": 0.31, "15 Å": 0.15}}, "PBEsol": {"oxide_edges_nearest_the_defect_in_the_clean_stack_eV": {"valence": -2.94, "conduction": 0.68}, "those_edges_as_the_layer_of_defects_shifts_them_eV": {"valence": -2.68, "conduction": 0.94}, "peaks_that_it_adds_in_that_gap": [{"eV": -2.41, "state": "filled", "states_on_the_near_atoms": 1.7, "mostly_on": ["O228", "W260"]}], "bader_electrons_gained_by_the_electrode": 0.48, "bader_charges": {"W260": 1.87, "O101": -1.25, "O149": -1.41, "O184": -1.42, "O86": -1.36, "O228": -1.58, "W66": 0.34}, "their_changes_from_the_clean_stack": {"O101": -0.04, "O149": 0.27, "O184": 0.31, "O86": 0.01, "O228": 0.09, "W66": -0.21}, "spin_on_the_near_atoms_muB": 0.0, "shift_of_the_oxide's_bands_eV_by_distance_from_that_interface": {"4 Å": 0.3, "7 Å": 0.5, "10 Å": 0.44, "13 Å": 0.29, "15 Å": 0.14}}}, "run_times": ["search of the defect's forms with the learned potential PET-MAD (259 atoms): 473 s on 16 vCPUs (AMD EPYC).", "relaxation with r²SCAN, 8 runs (259 atoms): 66 to 809 s each on 16 vCPUs (AMD EPYC, AMD EPYC 9755, AMD EPYC 9R45, Intel Xeon, Intel Xeon 6975P-C).", "single point with r²SCAN, 4 runs (259 atoms): 133 to 410 s each on 32 vCPUs (AMD EPYC, Intel Xeon).", "relaxations with a learned potential, and not DFT (259 atoms): 12 s on one shared H100.", "single point with HSE06 (259 atoms): 115 s on one H200.", "run in the DFT code that needed a larger machine (259 atoms): 3,979 s on 60 vCPUs (Intel Xeon).", "single point with HSE06 (259 atoms): 184 s on one H100.", "single point with LAK, 2 runs (259 atoms): 511 to 2,149 s each on 32 vCPUs (AMD EPYC, AMD EPYC 9755).", "single point with PBEsol, 2 runs (259 atoms): 203 to 620 s each on 32 vCPUs (AMD EPYC, AMD EPYC 9755)."]}